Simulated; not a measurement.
{"formula": "ZrCu", "space_group": "Cm", "property": "phonon-limited electrical resistivity", "method": {"name": "An attempt at harmonic phonons and their coupling to the electrons by linear response in r²SCAN, without spin–orbit coupling", "program": "dft", "known_error": "In our tests, several metals that have been made had an imaginary phonon in PBEsol, and of the 48 that didn't, three had one in r²SCAN."}, "notes": ["The run wasn't on the structure given, but on the one to which it relaxes again in r²SCAN without moments."], "caution": "The crystal's structure or ground state is in some doubt; see the notes after the results.", "structure": {"cell": {"a": 6.57, "b": 8.228, "c": 5.27, "beta": 102.96}, "sites": [["Zr", "2a", 0, 0, 0], ["Zr", "2a", 0.4974, 0, 0.0306], ["Zr", "4b", 0.1344, 0.2785, 0.6106], ["Cu", "2a", 0.3053, 0, 0.4727], ["Cu", "2a", 0.8922, 0, 0.4578], ["Cu", "4b", 0.2866, 0.2505, 0.1704]], "relaxed_in": "r²SCAN", "starting_structure": "a calculated one from the Materials Project"}, "values": {"resistivity_300K_microohm_cm": null}, "ground_state": {"method": "r²SCAN", "program": "dft", "energy_above_hull_meV_per_atom": 21, "magnetic_order": "ferromagnetic", "kind_of_order_is_decided_in_this_method": false}, "notes_on_the_results": {"notes": ["No value is given. The ground state has moments, which a run in PBEsol didn't keep, and this calculation is of the crystal without them.", "In r²SCAN it has an imaginary harmonic phonon, of 7.8i meV at Γ. The crystal may distort, or be held by its atoms' own motion, or the functional may be wrong. In that phonon, Cu has 64% of the atoms' mean square displacement and Zr 36%. That displacement is 68% in the plane of a and c and 32% along b. Of the mean square motion between Cu and its nearest neighbours (Zr and Cu), 2% is along the bonds and the rest across them.", "The remaining notes are on the crystal's structure and ground state.", "The magnetic order is undecided, since the lowest states are too close to rank with confidence. DFT often gives a metal weak moments that the real one lacks, so this one's may not be real."]}, "run_times": {"this_property": ["r²SCAN single point (8 atoms, 75 k-points): 8 s on 4 vCPUs (AMD EPYC).", "r²SCAN single point (8 atoms, 640 k-points): 17 s on 16 vCPUs (AMD EPYC).", "r²SCAN relaxation (8 atoms, 270 k-points, 4 steps): 18 s on 16 vCPUs (AMD EPYC).", "r²SCAN DFPT electron–phonon coupling with its ground state, Boltzmann resistivity and Eliashberg equations, stopped early after an imaginary phonon (8 atoms, 324 k-points, 12-point q-mesh): 4.0 min on 60 vCPUs (AMD EPYC).", "Together these used 4.1 vCPU-hours."]}}